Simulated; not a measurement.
{"material": "PbTiO₃/KTa₀.₅Nb₀.₅O₃ on SrTiO₃(001)", "family": "junctions of perovskite oxides", "design": {"substrate": "SrTiO3", "face": "001", "first": "PbTiO3", "second": "KTa0.5Nb0.5O3"}, "junction": "PbTiO₃/KTa₀.₅Nb₀.₅O₃ on SrTiO₃(001)", "structure": "perovskite", "substrate": "SrTiO₃", "face": "(001)", "method": {"program": "dft", "version": "0.2.0 for most permittivities and relaxations of superlattices", "settings": "PAW at 520 eV. Each layer is relaxed in r²SCAN as a strained bulk crystal. Its band edges are those of a dielectric-dependent hybrid, which is PBE0 with its share of exact exchange set once to the inverse of the layer's electronic permittivity in r²SCAN. r²SCAN adds the shifts from a finer k-mesh and from spin–orbit coupling. The potentials at the atoms of an r²SCAN superlattice line up the two layers, whose middles are held while the interfaces relax, and the barriers are the mean of its two interfaces'."}, "check_against_measurements": {"summary": "The barrier for holes was compared with five measured junctions (Schafranek et al., 2011; Treske et al., 2015; Baniecki et al., 2017; Kim et al., 2019; Hoffmann et al., 2026), which are too few for a verdict. Two of the five are photoemission values that their authors think 0.3 and 0.4 eV too small, and two more junctions were left out since laboratories disagree. Its mean error was 0.58 eV in a value, more than the measured values' mean size of 0.34 eV, and 0.43 eV in a change between two junctions, which beats predicting no change (0.73 eV) only through one of the five. Two barriers calculated as 1.1 eV were measured as 0.16 and 0.30 eV, and one calculated as −0.54 eV as 0.15 eV. HSE06, which hadn't been chosen beforehand, did better on the same five, with 0.37 eV in a value and 0.16 eV in a change. The barrier for electrons did worse than predicting no change, with a mean error of 1.2 eV on six junctions, whose values were derived from valence offsets and gaps, or from tunnelling fits that their authors call underestimates (Kim et al., 2017 and 2019; Cho et al., 2021). Alloys and the gaps are unchecked.", "properties": {"barrier for holes": {"bar": "missed, with too few cases, an error in a change of 0.43 eV, against a bar of 0.35 and 0.73 for predicting no change, and an error in a value of 0.58 eV, against a bar of 0.17", "least_change_taken_as_resolved": "0.75 eV"}}, "failed": {"barrier for electrons": "an error in a change of 0.83 eV, against a bar of 0.13 and 0.27 for predicting no change"}}, "warnings": "An alloy is one small ordered cell, the interfaces are undoped, and the atoms don't vibrate. Whether a layer could be grown, or would relax its strain, separate or take another structure, is untested. Each bulk layer keeps a centre of inversion, so a ferroelectric is calculated unpolarised. The superlattice's free planes can polarise. In five junctions with a titanate, barring their moves in the plane changed the r²SCAN line-up by up to 0.05 eV. Relaxed in the DFT code's r²SCAN, eleven alloys' lattice constants lay from 0.1% below to 0.8% above the interpolated ones, so an alloy's strains can be out by that much. Two B cations in equal amounts are in rock-salt order, whose gap may be far from a random alloy's. The layers share an AO plane at one interface and a BO₂ plane at the other, and the barriers are the mean of the two. Those planes leave no charge even where the cations' valences differ, so any electron gas is left out.", "definitions": "The barrier for electrons is the second layer's conduction edge less the first's, and that for holes is the first's valence edge less the second's. Of the four methods, the last is the result, and the only one that the check against measurements speaks of. The substrate only sets the lattice in the plane. Strain is positive under tension, against a lattice that in an alloy is interpolated linearly between calculated ones.", "barriers_from_the_first_layer_into_the_second_eV": {"r²SCAN": {"electrons": -0.244, "holes": 0.735}, "HSE06": {"electrons": -0.442, "holes": 1.048}, "dielectric-dependent hybrid": {"electrons": -0.201, "holes": 1.221}, "that hybrid with spin–orbit coupling": {"electrons": -0.244, "holes": 1.212}}, "calculated_alignment": "staggered (type II)", "layers": [{"material": "PbTiO₃", "is_an_ordered_model_of_an_alloy": false, "strains_along_the_cell_vectors_in_the_plane_percent": [-0.72, -0.72], "principal_strains_in_the_plane_percent": [-0.72, -0.72], "strain_along_the_growth_percent": 0.75, "mean_bonds_A": {"Ti–O": 1.966}, "mean_B_O_B_angles_degrees": {"in the plane": 171.3, "across the plane": 179.8}, "electronic_permittivity_r2scan": 7.59, "share_of_exact_exchange": 0.132, "orbitals_of_the_edges_r2scan": {"valence": {"O 2p": 0.729, "Pb 6s": 0.269}, "conduction": {"Ti 3d": 0.999}}, "gap_eV": {"r²SCAN": 1.809, "HSE06": 2.621, "dielectric-dependent hybrid": 2.442, "that hybrid with spin–orbit coupling": 2.41}, "structure_before_relaxing_A": {"symbols": ["O", "O", "O", "O", "O", "O", "O", "O", "O", "O", "O", "O", "Ti", "Ti", "Ti", "Ti", "Pb", "Pb", "Pb", "Pb"], "cell": [[5.524, 0.0, 0.0], [0.0, 5.524, 0.0], [0.0, 0.0, 7.903139]], "positions": [[1.2429, 1.5191, -0.197571], [4.0049, 1.2429, 0.197571], [1.5191, 4.2811, -0.197571], [4.2811, 4.0049, 0.197571], [0.276211, 0.0, 1.975785], [2.485789, 2.762, 1.975785], [1.5191, 1.2429, 4.14914], [4.2811, 1.5191, 3.753999], [1.2429, 4.0049, 4.14914], [4.0049, 4.2811, 3.753999], [-0.276211, 0.0, 5.927354], [3.038211, 2.762, 5.927354], [0.0, 0.0, 0.0], [2.762, 2.762, 0.0], [0.0, 0.0, 3.951569], [2.762, 2.762, 3.951569], [2.762, 0.0, 1.975785], [0.0, 2.762, 1.975785], [2.762, 0.0, 5.927354], [0.0, 2.762, 5.927354]]}, "structure_after_relaxing_A": {"symbols": ["O", "O", "O", "O", "O", "O", "O", "O", "O", "O", "O", "O", "Ti", "Ti", "Ti", "Ti", "Pb", "Pb", "Pb", "Pb"], "cell": [[5.524, 0.0, 0.0], [0.0, 5.524, 0.0], [0.0, -0.000672, 7.927784]], "positions": [[1.275947, 1.485381, 7.925175], [4.037947, 1.275946, 0.002609], [1.486053, 4.247381, 7.925175], [4.248053, 4.037946, 0.002609], [0.004009, -0.000168, 1.981946], [2.757991, 2.761832, 1.981946], [1.486053, 1.27561, 3.966501], [4.248053, 1.485717, 3.961283], [1.275947, 4.03761, 3.966501], [4.037947, 4.247717, 3.961283], [5.519991, -0.000504, 5.945838], [2.766009, 2.761496, 5.945838], [-0.0, -0.0, -0.0], [2.762, 2.762, -0.0], [0.0, -0.000336, 3.963892], [2.762, 2.761664, 3.963892], [2.761705, -0.000168, 1.981946], [0.000295, 2.761832, 1.981946], [2.762295, -0.000504, 5.945838], [-0.000295, 2.761496, 5.945838]]}}, {"material": "KTa₀.₅Nb₀.₅O₃", "is_an_ordered_model_of_an_alloy": true, "strains_along_the_cell_vectors_in_the_plane_percent": [-2.18, -2.18], "principal_strains_in_the_plane_percent": [-2.18, -2.18], "strain_along_the_growth_percent": 0.86, "mean_bonds_A": {"Ta–O": 1.972, "Nb–O": 1.974}, "mean_B_O_B_angles_degrees": {"in the plane": 179.9, "across the plane": 180.0}, "electronic_permittivity_r2scan": 5.23, "share_of_exact_exchange": 0.191, "orbitals_of_the_edges_r2scan": {"valence": {"O 2p": 0.999}, "conduction": {"Ta 5d": 0.428, "Nb 4d": 0.568}}, "gap_eV": {"r²SCAN": 2.3, "HSE06": 3.226, "dielectric-dependent hybrid": 3.461, "that hybrid with spin–orbit coupling": 3.378}, "structure_before_relaxing_A": {"symbols": ["O", "O", "O", "O", "O", "O", "O", "O", "O", "O", "O", "O", "Ta", "Nb", "Nb", "Ta", "K", "K", "K", "K"], "cell": [[5.524, 0.0, 0.0], [0.0, 5.524, 0.0], [0.0, 0.0, 8.092222]], "positions": [[1.2429, 1.5191, -0.202307], [4.0049, 1.2429, 0.202307], [1.5191, 4.2811, -0.202307], [4.2811, 4.0049, 0.202307], [0.276198, 0.0, 2.023055], [2.485802, 2.762, 2.023055], [1.2429, 1.5191, 4.248418], [4.0049, 1.2429, 3.843804], [1.5191, 4.2811, 4.248418], [4.2811, 4.0049, 3.843804], [-0.276198, 0.0, 6.069166], [3.038198, 2.762, 6.069166], [0.0, 0.0, 0.0], [2.762, 2.762, 0.0], [0.0, 0.0, 4.046111], [2.762, 2.762, 4.046111], [2.762, 0.0, 2.023055], [0.0, 2.762, 2.023055], [2.762, 0.0, 6.069166], [0.0, 2.762, 6.069166]]}, "structure_after_relaxing_A": {"symbols": ["O", "O", "O", "O", "O", "O", "O", "O", "O", "O", "O", "O", "Ta", "Nb", "Nb", "Ta", "K", "K", "K", "K"], "cell": [[5.524, 0.0, 0.0], [0.0, 5.524, 0.0], [0.000159, 0.0, 8.055068]], "positions": [[1.381514, 1.382633, 8.055112], [4.141329, 1.381298, -6.7e-05], [1.382831, 4.142702, 8.055135], [4.142646, 4.141367, -4.4e-05], [-2.8e-05, -3.6e-05, 2.007896], [2.762108, 2.761964, 2.019638], [1.379409, 1.380702, 4.027467], [4.143434, 1.379367, 4.027578], [1.380726, 4.144633, 4.02749], [4.144751, 4.143298, 4.027601], [5.524188, 3.6e-05, 6.047172], [2.762051, 2.762036, 6.03543], [0.0, -0.0, 0.0], [2.762, 2.762, 0.0], [8e-05, -0.0, 4.027534], [2.76208, 2.762, 4.027534], [2.762051, -1.1e-05, 2.01378], [2.8e-05, 2.761989, 2.013754], [2.762108, 1.1e-05, 6.041288], [0.000131, 2.762011, 6.041314]]}}], "superlattice": {"thicknesses_A": {"KTa₀.₅Nb₀.₅O₃": 22.2, "PbTiO₃": 25.8}, "atoms_held": [1, 3, 6, 8, 11, 14, 17, 20, 23, 26, 29, 31, 34, 36, 39, 42, 45, 48, 51, 53, 56, 59, 63, 66, 70, 73, 76, 79, 82, 85, 89, 92, 95, 98, 102, 105, 108, 111, 115, 118], "structure_before_relaxing_A": {"symbols": ["O", "O", "O", "O", "O", "O", "O", "O", "O", "O", "O", "O", "O", "O", "O", "O", "O", "O", "O", "O", "O", "O", "O", "O", "O", "O", "O", "O", "O", "O", "O", "O", "O", "Ta", "Ta", "Ta", "Nb", "Nb", "Nb", "Nb", "Nb", "Ta", "Ta", "Ta", "K", "K", "K", "K", "K", "K", "K", "K", "K", "K", "K", "O", "O", "O", "O", "O", "O", "O", "O", "O", "O", "O", "O", "O", "O", "O", "O", "O", "O", "O", "O", "O", "O", "O", "O", "O", "O", "O", "O", "O", "O", "O", "O", "O", "O", "O", "O", "O", "O", "O", "Ti", "Ti", "Ti", "Ti", "Ti", "Ti", "Ti", "Ti", "Ti", "Ti", "Ti", "Ti", "Ti", "Pb", "Pb", "Pb", "Pb", "Pb", "Pb", "Pb", "Pb", "Pb", "Pb", "Pb", "Pb", "Pb"], "cell": [[5.524, 0.0, 0.0], [0.0, 5.524, 0.0], [0.000437, -0.002184, 47.916735]], "positions": [[1.381355, 1.382633, 4.4e-05], [1.381514, 1.382633, 8.055112], [1.381673, 1.382633, 16.11018], [4.141488, 1.381298, 8.055001], [4.141647, 1.381298, 16.110069], [1.382672, 4.142702, 6.7e-05], [1.382831, 4.142702, 8.055135], [1.38299, 4.142702, 16.110203], [4.142805, 4.141367, 8.055024], [4.142964, 4.141367, 16.110092], [5.523972, -3.6e-05, 2.007896], [0.000131, -3.6e-05, 10.062964], [0.00029, -3.6e-05, 18.118032], [2.762108, 2.761964, 2.019638], [2.762267, 2.761964, 10.074706], [2.762426, 2.761964, 18.129774], [1.379409, 1.380702, 4.027467], [1.379568, 1.380702, 12.082535], [1.379727, 1.380702, 20.137603], [4.143434, 1.379367, 4.027578], [4.143593, 1.379367, 12.082646], [4.143752, 1.379367, 20.137714], [1.380726, 4.144633, 4.02749], [1.380885, 4.144633, 12.082558], [1.381044, 4.144633, 20.137626], [4.144751, 4.143298, 4.027601], [4.14491, 4.143298, 12.082669], [4.145069, 4.143298, 20.137737], [0.000188, 3.6e-05, 6.047172], [0.000347, 3.6e-05, 14.10224], [2.762051, 2.762036, 6.03543], [2.76221, 2.762036, 14.090498], [2.762369, 2.762036, 22.145566], [-0.0, 0.0, 0.0], [0.000159, 0.0, 8.055068], [0.000318, 0.0, 16.110136], [2.762159, 2.762, 8.055068], [2.762318, 2.762, 16.110136], [8e-05, 0.0, 4.027534], [0.000239, 0.0, 12.082602], [0.000398, 0.0, 20.13767], [2.76208, 2.762, 4.027534], [2.762239, 2.762, 12.082602], [2.762398, 2.762, 20.13767], [2.762051, -1.1e-05, 2.01378], [2.76221, -1.1e-05, 10.068848], [2.762369, -1.1e-05, 18.123916], [2.8e-05, 2.761989, 2.013754], [0.000187, 2.761989, 10.068822], [0.000346, 2.761989, 18.12389], [2.762108, 1.1e-05, 6.041288], [2.762267, 1.1e-05, 14.096356], [0.000131, 2.762011, 6.041314], [0.00029, 2.762011, 14.096382], [0.000449, 2.762011, 22.15145], [1.276384, 1.485885, 24.130774], [1.276384, 1.485213, 32.058558], [1.276384, 1.484541, 39.986342], [4.038384, 1.275778, 24.135992], [4.038384, 1.275106, 32.063776], [4.038384, 1.274434, 39.99156], [4.037947, 1.275946, 0.002609], [1.48649, 4.247885, 24.130774], [1.48649, 4.247213, 32.058558], [1.48649, 4.246541, 39.986342], [4.24849, 4.037778, 24.135992], [4.24849, 4.037106, 32.063776], [4.24849, 4.036434, 39.99156], [4.248053, 4.037946, 0.002609], [0.004446, -0.000336, 26.115329], [0.004446, -0.001008, 34.043113], [0.004446, -0.00168, 41.970897], [2.758428, 2.761664, 26.115329], [2.758428, 2.760992, 34.043113], [2.758428, 2.76032, 41.970897], [1.48649, 1.275442, 28.099884], [1.48649, 1.27477, 36.027668], [1.48649, 1.274098, 43.955452], [4.24849, 1.485549, 28.094666], [4.24849, 1.484877, 36.02245], [4.24849, 1.484205, 43.950234], [1.276384, 4.037442, 28.099884], [1.276384, 4.03677, 36.027668], [1.276384, 4.036098, 43.955452], [4.038384, 4.247549, 28.094666], [4.038384, 4.246877, 36.02245], [4.038384, 4.246205, 43.950234], [5.520428, 0.0, 22.151437], [5.520428, -0.000672, 30.079221], [5.520428, -0.001344, 38.007005], [5.520428, -0.002016, 45.934789], [2.766446, 2.761328, 30.079221], [2.766446, 2.760656, 38.007005], [2.766446, 2.759984, 45.934789], [0.000437, -0.000168, 24.133383], [0.000437, -0.00084, 32.061167], [0.000437, -0.001512, 39.988951], [2.762437, 2.761832, 24.133383], [2.762437, 2.76116, 32.061167], [2.762437, 2.760488, 39.988951], [2.762, 2.762, 0.0], [0.000437, -0.000504, 28.097275], [0.000437, -0.001176, 36.025059], [0.000437, -0.001848, 43.952843], [2.762437, 2.761496, 28.097275], [2.762437, 2.760824, 36.025059], [2.762437, 2.760152, 43.952843], [2.762142, -0.000336, 26.115329], [2.762142, -0.001008, 34.043113], [2.762142, -0.00168, 41.970897], [0.000732, 2.761664, 26.115329], [0.000732, 2.760992, 34.043113], [0.000732, 2.76032, 41.970897], [2.762732, 0.0, 22.151437], [2.762732, -0.000672, 30.079221], [2.762732, -0.001344, 38.007005], [2.762732, -0.002016, 45.934789], [5.524142, 2.761328, 30.079221], [5.524142, 2.760656, 38.007005], [5.524142, 2.759984, 45.934789]]}, "structure_after_relaxing_A": {"symbols": ["O", "O", "O", "O", "O", "O", "O", "O", "O", "O", "O", "O", "O", "O", "O", "O", "O", "O", "O", "O", "O", "O", "O", "O", "O", "O", "O", "O", "O", "O", "O", "O", "O", "Ta", "Ta", "Ta", "Nb", "Nb", "Nb", "Nb", "Nb", "Ta", "Ta", "Ta", "K", "K", "K", "K", "K", "K", "K", "K", "K", "K", "K", "O", "O", "O", "O", "O", "O", "O", "O", "O", "O", "O", "O", "O", "O", "O", "O", "O", "O", "O", "O", "O", "O", "O", "O", "O", "O", "O", "O", "O", "O", "O", "O", "O", "O", "O", "O", "O", "O", "O", "Ti", "Ti", "Ti", "Ti", "Ti", "Ti", "Ti", "Ti", "Ti", "Ti", "Ti", "Ti", "Ti", "Pb", "Pb", "Pb", "Pb", "Pb", "Pb", "Pb", "Pb", "Pb", "Pb", "Pb", "Pb", "Pb"], "cell": [[5.524, 0.0, 0.0], [0.0, 5.524, 0.0], [0.000437, -0.002184, 47.916735]], "positions": [[1.381388, 1.400093, -0.025893], [1.381514, 1.382633, 8.055112], [1.382414, 1.38323, 16.108779], [4.141488, 1.381298, 8.055001], [4.141152, 1.382933, 16.108865], [1.401985, 4.140449, -0.026689], [1.382831, 4.142702, 8.055135], [1.382663, 4.141473, 16.108752], [4.142805, 4.141367, 8.055024], [4.141407, 4.141273, 16.108891], [5.523174, -0.000687, 2.019773], [0.000131, -3.6e-05, 10.062964], [-0.000138, 0.000439, 18.112682], [2.760743, 2.763454, 2.024186], [2.762267, 2.761964, 10.074706], [2.761438, 2.762419, 18.129922], [1.377824, 1.37991, 4.030861], [1.379568, 1.380702, 12.082535], [1.385386, 1.375735, 20.137493], [4.144072, 1.379967, 4.030741], [4.143593, 1.379367, 12.082646], [4.141397, 1.379984, 20.136407], [1.377518, 4.14535, 4.031526], [1.380885, 4.144633, 12.082558], [1.381296, 4.145485, 20.137072], [4.143231, 4.14647, 4.031364], [4.14491, 4.143298, 12.082669], [4.137401, 4.149342, 20.13662], [-0.000596, 0.000658, 6.048354], [0.000347, 3.6e-05, 14.10224], [2.761385, 2.762393, 6.036133], [2.76221, 2.762036, 14.090498], [2.761866, 2.762998, 22.135117], [-0.001494, 0.002796, 0.056295], [0.000159, 0.0, 8.055068], [3.3e-05, 0.000201, 16.120252], [2.762159, 2.762, 8.055068], [2.761982, 2.762203, 16.106784], [-0.000574, 0.000605, 4.053915], [0.000239, 0.0, 12.082602], [-0.000709, 0.000637, 20.155131], [2.761329, 2.762992, 4.021808], [2.762239, 2.762, 12.082602], [2.761384, 2.762659, 20.13255], [2.760965, 0.002977, 2.00089], [2.76221, -1.1e-05, 10.068848], [2.761572, 0.000447, 18.121294], [-0.001669, 2.762552, 2.000712], [0.000187, 2.761989, 10.068822], [-0.00041, 2.762468, 18.122547], [2.761828, 0.000413, 6.04397], [2.762267, 1.1e-05, 14.096356], [-0.000359, 2.76207, 6.043956], [0.00029, 2.762011, 14.096382], [-0.000656, 2.76277, 22.207375], [1.386309, 1.374973, 24.147257], [1.276384, 1.485213, 32.058558], [1.266994, 1.488179, 39.985192], [4.108463, 1.347727, 24.147334], [4.038384, 1.275106, 32.063776], [4.034394, 1.264895, 39.988932], [4.119533, 1.377951, -0.025256], [1.413577, 4.177955, 24.144454], [1.48649, 4.247213, 32.058558], [1.490251, 4.256179, 39.983429], [4.135398, 4.151072, 24.151019], [4.24849, 4.037106, 32.063776], [4.25828, 4.032292, 39.987212], [4.143898, 4.117621, -0.026157], [0.003861, 0.001162, 26.119261], [0.004446, -0.001008, 34.043113], [0.002038, -0.005284, 41.970512], [2.75688, 2.76175, 26.121596], [2.758428, 2.760992, 34.043113], [2.759673, 2.761295, 41.953192], [1.480886, 1.27988, 28.104067], [1.48649, 1.27477, 36.027668], [1.484794, 1.266109, 43.947868], [4.248227, 1.485754, 28.09163], [4.24849, 1.484877, 36.02245], [4.250983, 1.478345, 43.946513], [1.275074, 4.038999, 28.096879], [1.276384, 4.03677, 36.027668], [1.27114, 4.033471, 43.950431], [4.04228, 4.244836, 28.097752], [4.038384, 4.246877, 36.02245], [4.039975, 4.245897, 43.949004], [5.521892, 0.000711, 22.132882], [5.520097, -0.000578, 30.079197], [5.520428, -0.001344, 38.007005], [5.523838, -0.004843, 45.932349], [2.766063, 2.761763, 30.079681], [2.766446, 2.760656, 38.007005], [2.762653, 2.752756, 45.90815], [-0.000882, 0.000951, 24.157386], [0.000437, -0.00084, 32.061167], [-0.000169, -0.002849, 39.970175], [2.76054, 2.762868, 24.134734], [2.762437, 2.76116, 32.061167], [2.761865, 2.759698, 40.012907], [2.76053, 2.766437, 0.108218], [-0.000262, 0.000215, 28.106695], [0.000437, -0.001176, 36.025059], [-0.000173, 0.002156, 43.91299], [2.761816, 2.762212, 28.095769], [2.762437, 2.760824, 36.025059], [2.761236, 2.765188, 44.005509], [2.760901, 0.000935, 26.129905], [2.762142, -0.001008, 34.043113], [2.762413, -0.000793, 41.959891], [0.000133, 2.762632, 26.114915], [0.000732, 2.760992, 34.043113], [0.000581, 2.761237, 41.959846], [2.76146, 0.0007, 22.364039], [2.762142, -0.00031, 30.08967], [2.762732, -0.001344, 38.007005], [2.760314, 0.010095, 45.900636], [5.523869, 2.761541, 30.08186], [5.524142, 2.760656, 38.007005], [5.522366, 2.767845, 45.900553]]}}, "run_times": ["r²SCAN relaxation of a strained layer in the DFT code, 4 runs (20 atoms): 36 to 89 s each on 16 vCPUs (AMD EPYC, Intel Xeon).", "r²SCAN bands and permittivity of a strained layer in the DFT code (20 atoms): 157 s on 16 vCPUs (Intel Xeon).", "r²SCAN, HSE06, dielectric-dependent hybrid and spin–orbit levels of a strained layer in the DFT code, 2 runs (20 atoms): 142 to 186 s each on 16 vCPUs (AMD EPYC).", "r²SCAN bands and permittivity of a strained layer in the DFT code (20 atoms): 442 s on 16 vCPUs (AMD EPYC).", "r²SCAN relaxation of the superlattice (120 atoms): 384 s on 16 vCPUs (Intel Xeon)."]}